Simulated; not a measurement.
{"defect": "a vacancy of O", "passivant": "NH", "place": "0.6 Å into the amorphous Al₂O₃ from interface 1, amorphous Al₂O₃ under amorphous SiO₂", "stack": "amorphous Al₂O₃ on amorphous SiO₂", "series": ["the passivants of one O vacancy (at O128, a vacancy of O) in a stack of amorphous Al₂O₃ on amorphous SiO₂, by the passivant"], "model": "The clean cell has 235 atoms and is 11.0 × 11.0 Å in the plane. It repeats 11 Å of amorphous Al₂O₃ and 13 Å of amorphous SiO₂, with no vacuum. The periodic stack has 11 Å of amorphous Al₂O₃ and 13 Å of amorphous SiO₂, with two abrupt interfaces and no hydrogen. Both glasses were melted and quenched together, with walls to keep their cations from mixing, on the learned potential NEP89, and then annealed on the learned potential PET-MAD, while a restraint kept the layers from polarising along the normal. This one was chosen from 8 that r²SCAN relaxed, by their energies, gaps, built-in fields and odd coordinations. r²SCAN aged it by keeping whichever of 140 local disturbances lowered it, and relaxed its atoms and its period at a fixed area. It is one model of many possible local structures.", "method": "Plane-wave PAW DFT in our DFT code, with waves that fade out about a cutoff of 510 eV and end at 561, the one k-point (¼, ¼, ¼) and 0.01 eV of Gaussian smearing. The meta-GGA r²SCAN and the screened hybrid HSE06 each relaxed all the atoms, at a fixed lattice. The learned potential PET-MAD, which knows no charge, relaxed 44 starts of the bare defect and 80 with the passivant, and proposed their forms. Rough neutral single points, and then the relaxed states' orbitals, suggested which charges could be stable with the Fermi level between about -0.5 and 7.0 eV on HSE06's scale below. No charge past ±4 was tried, nor past ±2 in a cell that differs from the clean one only by an O atom or an added H. This case is an exception, as its search went on to +6. r²SCAN relaxed the likeliest forms, and any that were built by rule, with the charge +2, +1 or 0 when bare and +6, +4, +3, +2, +1 or 0 with the passivant. In each charge that the bare defect or the passivated one held, it also relaxed any new form among the lowest two that another learned potential found from those forms and 32 or more distortions. For the bare and the passivated defect that search had two rounds, whose starts and forms are counted together, repeats included. The second had more and other distortions, and handed up to twice as many forms to r²SCAN. There were also starts with the guest bonded to nearby O atoms, as nitrite, sulfite or selenite, and with any H of its own as a proton beside it. In the end, in the model of the images, one Gaussian and its dipole were replaced, unless that gave a lower energy, by three Gaussian charges of either sign, at the defect's centre and 4 Å above and below it, which add up to its own and are fitted to the far atoms' potential. The forms were then ranked again. HSE06 relaxed the lowest of them, and further starts. Each charge's lowest state was then solved again with a free spin and a search for lower electronic states. A charge counts only if it stays at the defect, and its periodic images are removed by this study's own solution of Komsa and Pasquarello's model for layered dielectrics. The single points are only of the charges that HSE06 holds. So small a cell can't show a shallow level. A layer's band edges are calculated apart, in the same functional on a k-mesh, and lined up by the potential at its inner atoms. They are the bulk material's, and lack a thin layer's confinement, though a monolayer's are those of the lone sheet. A crystal's have r²SCAN's shift from spin–orbit coupling, which nothing else has, and a glass's lie in the tails of its bands. No energy has vibrations or temperature.", "known_errors": "Against 10 measured activation energies of H₂'s reaction with dangling bonds and of the H's loss, with zero-point terms, HSE06 was 0.35 eV off on average (16% of their size). That missed our marks, but beat predicting no change between like cases. The others' mean misses were: HISS 0.36 eV (17%), r²SCAN 0.39 eV (18%). At the Si and Ge of a channel, its barriers counted from H₂ in the gas were on average 0.33 eV too low (21%), and its energies to free an H atom 0.48 eV too high (18%). Some of the measured barriers count from H₂ dissolved in the oxide, which could move that first error by 0.1 eV (6%) either way. Those are all in Si, SiGe, SiC or SiO₂, and no other material's, passivant's or step's energy was checked. r²SCAN's anharmonic X–H stretches were on average 2.6% from 12 measured ones, some of them on free surfaces. That failed our check, as it did no better between like cases than predicting no change. Against 10 measured levels of dangling bonds at Si and SiC under SiO₂, HSE06 was 0.58 eV off on average (28% of the gap). That failed our check, as it did no better between like cases than predicting no change. On Si its +1/0 levels were on average 0.31 eV too low (28%), and its 0/−1 levels 0.13 eV too high (12%). On SiC those of a C adatom over a second-layer C, which may not be the measured centre, were 2.01 eV too high (62%). Against 46 measured levels of main-group defects in bulk crystals, placed in the middle of such stacks' channels, HSE06 gave a value for 43, and was 0.13 eV off on average (7% of the gap). That missed our marks, but beat predicting no change between like cases. Against 24 measured levels of transition metals placed likewise, HSE06 was 0.18 eV off on average (13% of the gap). That passed our check. Against 9 measured levels in insulators, which are less surely assigned, HSE06 gave a value for 7, and was 0.54 eV off on average (8% of the insulator's calculated gap), mostly too low. That missed our marks, but beat predicting no change between like cases. Against 36 measured valence offsets at insulators, HSE06 was 0.73 eV off on average (36% of their size), mostly too low. That missed our marks, but beat predicting no change between like cases. HSE06's isotropic hyperfine couplings were a median of 22% from 9 measured ones. That missed our marks, but beat predicting no change between like cases. A 4×4 k-mesh moved r²SCAN's formation energies of seven defects by up to 0.03 eV (about 1%) in a stack on Si that is 12 Å wide, and a Si vacancy's by 0.18 eV (about 5%) in one of 11 Å. The search for forms had one round unless the method says two, and it can miss a lower one, above all in a glass. After one round, a harder search put some charge over 0.1 eV lower in r²SCAN in 18 of 70 random defects, by 0.55 eV on average (19% of those formation energies) and up to 1.3. After two, a third round did so in 8 of 50 others, by 0.47 eV on average (23% of those formation energies) and up to 1.0. A state with fewer than two unpaired electrons had our DFT code's light search for lower electronic states, and its standard one lowered none of 180 such states. In 139 defects, VASP's r²SCAN levels on the same structures differed by 0.02 eV on average (0.8% of the first layer's HSE06 gap). In 73 cases drawn at random, a wider search from another seed found a passivated form over 0.1 eV lower in r²SCAN for 21, by up to 3.44 eV (74% of its binding energy). In 69 cases, VASP's r²SCAN binding energy on the same structures differed by 0.03 eV on average (0.5%).", "notes": ["In HSE06's charge +4 the group has come apart, as H237 has left it.", "In HSE06's charge +3 the group has come apart, as H237 has left it.", "Bare: In charge +2 and +1 the atoms ended in different forms in HSE06 and r²SCAN, so part of their difference is one of structure.", "Bare: No vacancy was annealed. An ionic glass can close up around an ionised one, so charge +2 may reach lower forms, which would raise its levels. In two bulk cells of amorphous IGZO, anneals gained 0.5 to 0.9 eV, though much of that may have been the glass's own ageing.", "With the passivant: In HSE06's charge +4 and +3 the stack has rebonded well beyond the defect, and an atom over 5 Å away has moved by over 1 Å. Its energy and levels include that rearrangement.", "With the passivant: A level within about 1 eV of an edge of amorphous Al₂O₃ may be that of a carrier which the glass traps by itself, beside the defect.", "With the passivant: At a level outside the gap of amorphous Al₂O₃, one of the two charges would in time give its carrier to those bands. It stays at the defect here, since this thin cell's gap is wider or its own atoms hold it."], "conventions": "Edges, levels and orbitals count from each functional's own valence edge of amorphous Al₂O₃, where that layer comes nearest to the bare defect. A built-in field makes that edge vary with depth, which moves any energy that changes the charge. A binding energy is what it takes to remove the passivant, and a reaction energy is negative where passivation gives energy off. An energy at an edge or at mid-gap has the Fermi level there in amorphous Al₂O₃, and each defect in its lowest held charge. Atoms keep their numbers in the clean stack, added ones follow those, and z runs across the layers. Each near atom is at its periodic image nearest the defect, so a bond may cross the cell's edge. An IAO charge is an atom's charge in our DFT code's intrinsic atomic orbitals.", "band_edges_eV": {"HSE06": {"amorphous Al₂O₃": {"valence": 0.0, "conduction": 5.44}, "amorphous SiO₂": {"valence": -0.52, "conduction": 6.95}}, "HISS": {"amorphous Al₂O₃": {"valence": 0.0, "conduction": 6.51}, "amorphous SiO₂": {"valence": -0.51, "conduction": 8.03}}, "TASK": {"amorphous Al₂O₃": {"valence": 0.0, "conduction": 6.12}, "amorphous SiO₂": {"valence": -0.52, "conduction": 7.97}}, "r²SCAN": {"amorphous Al₂O₃": {"valence": 0.0, "conduction": 4.37}, "amorphous SiO₂": {"valence": -0.51, "conduction": 5.85}}}, "binding_energy_eV": {"against a free NH radical": {"with both in charge +2": {"HSE06": 2.06, "HISS": 1.9}, "with both in charge +1": {"HSE06": 5.16, "HISS": 5.25, "r²SCAN": 5.32}, "with both in charge 0": {"HSE06": 5.94, "HISS": 6.1, "r²SCAN": 6.14}, "at the valence edge": {"HSE06": 2.06, "HISS": 2.7, "r²SCAN": 3.02}, "at mid-gap": {"HSE06": 5.94, "HISS": 5.9, "r²SCAN": 6.14}, "at the conduction edge": {"HSE06": 5.94, "HISS": 6.1, "r²SCAN": 6.14}}}, "reaction_energy_at_mid-gap_eV": {"exchanging atoms with N₂ molecules and H₂ molecules": {"HSE06": -2.47, "HISS": -2.59, "r²SCAN": -2.68}, "from NH₃, giving off H₂": {"HSE06": -1.36, "HISS": -1.36, "r²SCAN": -1.69}}, "effect on the gap of amorphous Al₂O₃": {"bare, it has a deep level in the gap; with the passivant, it has a deep level in the gap": ["HSE06", "HISS", "TASK", "r²SCAN"]}, "lowest_held_charges_as_the_Fermi_level_rises_through_that_gap": {"bare": {"HSE06": ["+2", "0"], "HISS": ["+2", "0"], "TASK": ["+2", "0"], "r²SCAN": ["+2", "0"]}, "passivated": {"HSE06": ["+2", "+1", "0"], "HISS": ["+4", "+2", "+1", "0"], "TASK": ["+1", "0"], "r²SCAN": ["+1", "0"]}}, "charge_transition_levels_eV": {"bare": {"+2/+1, which are never the lowest together in HSE06": {"HSE06": 3.3, "HISS": 4.02, "TASK": 2.42, "r²SCAN": 2.3}, "+2/0": {"HSE06": 2.64, "HISS": 3.36, "TASK": 1.93, "r²SCAN": 1.78}, "+1/0, which are never the lowest together in HSE06": {"HSE06": 1.99, "HISS": 2.7, "TASK": 1.45, "r²SCAN": 1.26}}, "passivated": {"+4/+3, which are never the lowest together in HSE06": {"HSE06": 0.03, "HISS": 0.52, "TASK": -0.98, "r²SCAN": -1.0}, "+4/+2": {"HSE06": -0.17, "HISS": 0.4, "TASK": -1.31, "r²SCAN": -1.21}, "+3/+2, which are never the lowest together in HSE06": {"HSE06": -0.37, "HISS": 0.28, "TASK": -1.65, "r²SCAN": -1.41}, "+2/+1": {"HSE06": 0.2, "HISS": 0.67, "TASK": -0.95, "r²SCAN": -0.88}, "+1/0": {"HSE06": 1.21, "HISS": 1.84, "TASK": 0.44, "r²SCAN": 0.45}}}, "agreement_of_the_functionals": {"spread_of_the_binding_energy_at_mid-gap": "0.24 eV, or 4% of HSE06's binding energy", "all_give_the_reaction_with_the_elements_one_sign": true}, "bare_at_mid-gap_in_HSE06": [{"charge": "0", "net_spin_moment_mu_B": 0, "atoms": [{"atom": "Si132", "bonds_angstrom": {"O110": 1.629, "O65": 1.64, "O208": 1.709, "Al38": 2.388}, "bond_angles_degrees": [93.9, 95.7, 102.0, 107.7, 107.9, 145.6], "iao_charge": 1.26, "iao_charge_in_the_clean_stack": 1.76}, {"atom": "Al38", "bonds_angstrom": {"O96": 1.769, "O98": 1.769, "O70": 1.776, "Si132": 2.388}, "bond_angles_degrees": [90.7, 92.7, 99.0, 102.4, 119.8, 154.8], "iao_charge": 0.99, "iao_charge_in_the_clean_stack": 1.34}], "distances_across_the_defect_angstrom": {"Si132–Al38": 2.39}, "largest_move_of_a_host_atom_angstrom": {"within 5 Å": 0.17, "beyond": 0.15}, "localised_orbitals": [{"eV": 1.46, "spin": "both", "filling": 1.0, "share_on_the_near_atoms": 0.94, "largest_shares": {"Si132": 0.34, "Al38": 0.23, "O110": 0.13, "O208": 0.09}}], "included_correction_for_periodic_images_eV": 0.0}], "passivated_in_HSE06": [{"charge": "+4", "net_spin_moment_mu_B": 0, "atoms": [{"atom": "N236", "bonds_angstrom": {"O96": 1.405, "O98": 1.456, "Si132": 1.811}, "bond_angles_degrees": [98.9, 107.4, 121.2], "iao_charge": -0.17}, {"atom": "H237", "bonds_angstrom": {"O110": 0.977}, "iao_charge": 0.41}, {"atom": "Al20", "bonds_angstrom": {"O188": 1.752, "O95": 1.777, "O81": 1.8, "O70": 1.855, "O180": 2.077}, "iao_charge": 1.35, "iao_charge_in_the_clean_stack": 1.32}, {"atom": "O175", "bonds_angstrom": {"Al30": 1.807, "Al38": 1.814, "Al36": 1.83}, "bond_angles_degrees": [112.1, 116.2, 130.0], "iao_charge": -0.88, "iao_charge_in_the_clean_stack": -0.85}, {"atom": "Al25", "bonds_angstrom": {"O230": 1.694, "O97": 1.726, "O191": 1.801, "O167": 1.802}, "bond_angles_degrees": [89.8, 99.2, 103.2, 111.9, 117.9, 135.5], "iao_charge": 1.38, "iao_charge_in_the_clean_stack": 1.33}, {"atom": "Al30", "bonds_angstrom": {"O177": 1.685, "O194": 1.755, "O60": 1.767, "O175": 1.807}, "bond_angles_degrees": [98.2, 101.1, 104.9, 107.2, 120.9, 122.2], "iao_charge": 1.37, "iao_charge_in_the_clean_stack": 1.33}, {"atom": "O96", "bonds_angstrom": {"N236": 1.405, "Al13": 1.874, "Al38": 1.913}, "bond_angles_degrees": [95.4, 107.0, 116.6], "iao_charge": -0.5, "iao_charge_in_the_clean_stack": -0.89}, {"atom": "Al36", "bonds_angstrom": {"O72": 1.724, "O73": 1.782, "O191": 1.785, "O175": 1.83}, "bond_angles_degrees": [82.6, 97.2, 105.1, 112.0, 120.2, 130.4], "iao_charge": 1.39, "iao_charge_in_the_clean_stack": 1.32}], "new_bonds_angstrom": {"Al15–O217": 1.87, "Al18–O92": 2.04, "Al19–O188": 1.86, "Al20–O180": 2.08, "Al29–O92": 2.2, "Al38–O81": 1.87, "Al38–O175": 1.81, "O96–N236": 1.4, "O98–N236": 1.46, "O110–H237": 0.98, "Si132–N236": 1.81}, "broken_bonds_angstrom": {"Al20–O175": 3.5, "Al25–O175": 3.42, "Al30–O96": 2.93, "Al36–O81": 2.73}, "largest_move_of_a_host_atom_angstrom": {"within 5 Å": 1.43, "beyond": 1.24}, "localised_orbitals": [{"eV": -2.1, "spin": "both", "filling": 1.0, "share_on_the_near_atoms": 0.52, "largest_shares": {"N236": 0.29, "O98": 0.1, "O96": 0.08, "O171": 0.05}}], "included_correction_for_periodic_images_eV": 2.35}, {"charge": "+3", "net_spin_moment_mu_B": 1, "atoms": [{"atom": "N236", "bonds_angstrom": {"O96": 1.354, "Si132": 1.749}, "bond_angles_degrees": [122.6], "iao_charge": -0.33}, {"atom": "H237", "bonds_angstrom": {"O110": 0.989}, "iao_charge": 0.41}, {"atom": "Al20", "bonds_angstrom": {"O188": 1.728, "O95": 1.782, "O81": 1.789, "O70": 1.816}, "bond_angles_degrees": [86.7, 92.8, 95.6, 101.8, 128.2, 137.6], "iao_charge": 1.35, "iao_charge_in_the_clean_stack": 1.32}, {"atom": "O175", "bonds_angstrom": {"Al36": 1.834, "Al30": 1.835, "Al38": 1.895}, "bond_angles_degrees": [112.3, 113.3, 134.1], "iao_charge": -0.87, "iao_charge_in_the_clean_stack": -0.85}, {"atom": "Al25", "bonds_angstrom": {"O230": 1.69, "O97": 1.726, "O191": 1.798, "O167": 1.804}, "bond_angles_degrees": [89.6, 99.9, 104.5, 110.9, 116.5, 135.9], "iao_charge": 1.38, "iao_charge_in_the_clean_stack": 1.33}, {"atom": "Al30", "bonds_angstrom": {"O177": 1.697, "O194": 1.752, "O60": 1.778, "O175": 1.835}, "bond_angles_degrees": [95.7, 100.7, 102.6, 107.4, 120.7, 127.3], "iao_charge": 1.36, "iao_charge_in_the_clean_stack": 1.33}, {"atom": "O96", "bonds_angstrom": {"N236": 1.354, "Al13": 1.889, "Al38": 1.953}, "bond_angles_degrees": [103.1, 110.2, 121.1], "iao_charge": -0.43, "iao_charge_in_the_clean_stack": -0.89}, {"atom": "Al36", "bonds_angstrom": {"O72": 1.738, "O73": 1.787, "O191": 1.801, "O175": 1.834}, "bond_angles_degrees": [81.9, 96.7, 108.2, 110.1, 119.8, 127.6], "iao_charge": 1.38, "iao_charge_in_the_clean_stack": 1.32}], "new_bonds_angstrom": {"Al15–O217": 1.87, "Al18–O92": 2.04, "Al19–O188": 1.82, "Al29–O92": 2.11, "Al38–O81": 1.93, "Al38–O175": 1.89, "O96–N236": 1.35, "O110–H237": 0.99, "Si132–N236": 1.75}, "broken_bonds_angstrom": {"Al20–O175": 3.51, "Al25–O175": 3.56, "Al30–O96": 2.9, "Al36–O81": 2.64, "Al49–O188": 2.57}, "largest_move_of_a_host_atom_angstrom": {"within 5 Å": 1.5, "beyond": 1.32}, "hirshfeld_spins": {"N236": 0.67, "O96": 0.17}, "hyperfine_couplings_MHz": [{"atom": "N236", "isotope": "N-14", "isotropic": 34.3, "principal_values": [-6.8, -4.6, 114.5]}, {"atom": "O96", "isotope": "O-17", "isotropic": -22.6, "principal_values": [-84.1, 7.0, 9.5]}, {"atom": "Si132", "isotope": "Si-29", "isotropic": 37.7, "principal_values": [34.0, 38.7, 40.3]}, {"atom": "O110", "isotope": "O-17", "isotropic": -9.8, "principal_values": [-17.6, -5.9, -5.8]}], "localised_orbitals": [{"eV": -1.82, "spin": "up", "filling": 1.0, "share_on_the_near_atoms": 0.59, "largest_shares": {"N236": 0.33, "O96": 0.17}}, {"eV": -1.36, "spin": "down", "filling": 1.0, "share_on_the_near_atoms": 0.38, "largest_shares": {"N236": 0.2, "O80": 0.07, "O96": 0.06, "O61": 0.04}}, {"eV": 2.18, "spin": "down", "filling": 0.0, "share_on_the_near_atoms": 0.96, "largest_shares": {"N236": 0.64, "O96": 0.16}}], "included_correction_for_periodic_images_eV": 1.37}, {"charge": "+2", "net_spin_moment_mu_B": 0, "atoms": [{"atom": "N236", "bonds_angstrom": {"H237": 1.021, "O98": 1.489, "Si132": 1.822, "Al38": 1.993}, "bond_angles_degrees": [60.9, 106.0, 107.8, 114.4, 116.7, 128.8], "iao_charge": -0.51}, {"atom": "H237", "bonds_angstrom": {"N236": 1.021}, "iao_charge": 0.33}], "new_bonds_angstrom": {"Al38–O81": 1.99, "Al38–N236": 1.99, "O98–N236": 1.49, "Si132–N236": 1.82, "N236–H237": 1.02}, "largest_move_of_a_host_atom_angstrom": {"within 5 Å": 0.81, "beyond": 0.37}, "localised_orbitals": [{"eV": 5.22, "spin": "both", "filling": 0.0, "share_on_the_near_atoms": 0.59, "largest_shares": {"N236": 0.2, "O98": 0.18, "H237": 0.04, "Si132": 0.04}}], "included_correction_for_periodic_images_eV": 0.57}, {"charge": "+1", "net_spin_moment_mu_B": 1, "atoms": [{"atom": "N236", "bonds_angstrom": {"H237": 1.022, "Si132": 1.75, "Al38": 1.886}, "bond_angles_degrees": [108.8, 123.7, 125.5], "iao_charge": -0.62}, {"atom": "H237", "bonds_angstrom": {"N236": 1.022}, "iao_charge": 0.34}], "new_bonds_angstrom": {"Al38–N236": 1.89, "Si132–N236": 1.75, "N236–H237": 1.02}, "largest_move_of_a_host_atom_angstrom": {"within 5 Å": 0.16, "beyond": 0.07}, "hirshfeld_spins": {"N236": 0.74}, "hyperfine_couplings_MHz": [{"atom": "N236", "isotope": "N-14", "isotropic": 30.8, "principal_values": [-11.1, -11.0, 114.6]}, {"atom": "H237", "isotope": "H-1", "isotropic": -59.2, "principal_values": [-108.8, -66.1, -2.8]}, {"atom": "O208", "isotope": "O-17", "isotropic": -11.4, "principal_values": [-35.6, 0.6, 0.8]}, {"atom": "Si132", "isotope": "Si-29", "isotropic": 32.8, "principal_values": [32.1, 32.7, 33.5]}], "localised_orbitals": [{"eV": 1.68, "spin": "down", "filling": 0.0, "share_on_the_near_atoms": 0.98, "largest_shares": {"N236": 0.67}}], "included_correction_for_periodic_images_eV": 0.18}, {"charge": "0", "net_spin_moment_mu_B": 0, "atoms": [{"atom": "N236", "bonds_angstrom": {"H237": 1.007, "Si132": 1.667, "Al38": 1.788}, "bond_angles_degrees": [105.6, 114.6, 121.1], "iao_charge": -1.08}, {"atom": "H237", "bonds_angstrom": {"N236": 1.007}, "iao_charge": 0.31}], "new_bonds_angstrom": {"Al38–N236": 1.79, "Si132–N236": 1.67, "N236–H237": 1.01}, "largest_move_of_a_host_atom_angstrom": {"within 5 Å": 0.07, "beyond": 0.04}, "localised_orbitals": [{"eV": 0.83, "spin": "both", "filling": 1.0, "share_on_the_near_atoms": 0.97, "largest_shares": {"N236": 0.63}}], "included_correction_for_periodic_images_eV": 0.0, "near_atoms_angstrom": {"H237": [0.38, -0.29, 0.17], "N236": [-0.38, 0.29, -0.17], "Si132": [-0.19, 1.92, 0.15], "Al38": [-0.92, 0.2, -1.87], "O57": [0.51, -2.28, 0.17], "O65": [0.36, 2.14, 1.66], "O80": [-1.24, -1.32, 2.13], "Si162": [-0.78, -2.47, 1.1], "O208": [1.0, 2.53, -0.88], "O70": [0.28, 0.97, -2.89], "O110": [-1.54, 2.72, -0.18], "O96": [-1.11, -1.4, -2.6], "O98": [-2.53, 0.91, -1.78], "Al11": [1.85, -2.67, -0.82], "O64": [3.05, -1.32, -0.75], "O224": [-2.04, -2.78, 0.08], "Al13": [-2.09, -2.5, -1.65], "Al6": [-3.17, 2.13, -0.56], "O85": [3.18, -2.14, 1.72]}}], "hydrogen's_vibrations_in_r²SCAN": {"charge": "0", "stretches_with_only_that_bond's_atoms_moving_per_cm": [{"bond": "N236–H237", "length_angstrom": 1.009, "with_H": {"harmonic": 3574, "anharmonic_fundamental": 3423}, "with_D": {"harmonic": 2611, "anharmonic_fundamental": 2530}}]}, "higher_forms_with_the_passivant": {"charge +2": {"HSE06": [{"eV_higher": 1.84, "net_spin_moment_mu_B": 0, "new_bonds_angstrom": {"Al38–N236": 1.87, "Si132–N236": 1.73, "N236–H237": 1.02}}], "r²SCAN": [{"eV_higher": 0.12, "net_spin_moment_mu_B": 0, "new_bonds_angstrom": {"Al38–N236": 1.85, "O98–N236": 1.53, "Si132–N236": 1.8, "N236–H237": 1.04}, "broken_bonds_angstrom": {"Al23–O98": 2.47}}, {"eV_higher": 1.91, "net_spin_moment_mu_B": 0, "new_bonds_angstrom": {"Al13–N236": 2.0, "Al15–O217": 1.87, "Al18–O92": 2.01, "Al19–O188": 1.81, "Al29–O92": 2.07, "Al38–O81": 1.97, "Al38–O175": 1.94, "O96–N236": 1.54, "O110–H237": 0.97, "Si132–N236": 1.68}, "broken_bonds_angstrom": {"Al20–O175": 3.45, "Al25–O175": 3.27, "Al30–O96": 2.57, "Al36–O81": 2.72, "Al49–O188": 2.77}}]}, "charge 0": {"r²SCAN": [{"eV_higher": 0.11, "net_spin_moment_mu_B": 0, "new_bonds_angstrom": {"Al38–N236": 1.79, "Si132–N236": 1.67, "N236–H237": 1.01}}]}}, "charges_tried_and_not_held_with_the_passivant": {"HSE06": {"+6": "a hole lay in the stack's own filled states, wholly or in part", "+5": "the charge or a change of bonds went elsewhere in the stack"}, "r²SCAN": {"+6": "a hole lay in the stack's own filled states, wholly or in part"}}, "run_times": ["r²SCAN relaxation in our DFT code, 15 runs (234 to 235 atoms): 40 to 274 s each on 16 vCPUs (AMD EPYC, Intel Xeon).", "search of the defect's forms with the learned potential PET-MAD, 4 runs (234 to 236 atoms): 280 to 382 s each on 16 vCPUs (AMD EPYC).", "r²SCAN single point with a search for lower states in our DFT code, 5 runs (234 to 235 atoms): 67 to 225 s each on 16 vCPUs (AMD EPYC, Intel Xeon).", "r²SCAN rough single points on the proposed forms in our DFT code, 9 runs (234 to 236 atoms): 28 to 123 s each on 16 vCPUs (AMD EPYC, AMD EPYC 9755, Intel Xeon, Intel Xeon 6975P-C).", "relaxations with a learned potential, and not DFT, 12 runs (234 to 236 atoms): 4 to 16 s each on one shared H100.", "HSE06 relaxation in our DFT code (235 atoms): 16 s on one H200.", "HSE06 single point with a search for lower states in our DFT code (235 atoms): 25 s on one H200.", "HSE06 relaxation in our DFT code, 5 runs (234 atoms): 154 to 717 s each on 16 vCPUs (AMD EPYC, Intel Xeon).", "HSE06 single point with a search for lower states in our DFT code, 3 runs (234 atoms): 1,304 to 1,692 s each on 16 vCPUs (Intel Xeon).", "r²SCAN relaxation in our DFT code, 38 runs (235 to 236 atoms): 10 to 25 s each on one H100.", "r²SCAN single point with a search for lower states in our DFT code, 12 runs (236 atoms): 10 to 23 s each on one H100.", "HSE06 relaxation in our DFT code, 9 runs (236 atoms): 14 to 50 s each on one H100.", "HSE06 single point with a search for lower states in our DFT code, 5 runs (236 atoms): 26 to 40 s each on one H100.", "HISS single point with a search for lower states in our DFT code, 3 runs (234 atoms): 636 to 1,798 s each on 16 vCPUs (AMD EPYC, Intel Xeon).", "HISS single point with a search for lower states in our DFT code (235 atoms): 36 s on one H200.", "TASK single point with a search for lower states in our DFT code, 4 runs (234 to 235 atoms): 71 to 247 s each on 16 vCPUs (AMD EPYC, Intel Xeon).", "HISS single point with a search for lower states in our DFT code, 5 runs (236 atoms): 39 to 44 s each on one H100.", "TASK single point with a search for lower states in our DFT code, 5 runs (236 atoms): 10 to 15 s each on one H100.", "r²SCAN displacements of hydrogen in our DFT code (236 atoms): 232 s on 16 vCPUs (AMD EPYC 9755)."]}